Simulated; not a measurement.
{"formula": "CdZn3O4", "space_group": "Pmn2_1", "property": "point defect", "of": {"defect": "interstitial Cd"}, "method": {"name": "r²SCAN supercell at one k-point, searched from several starting structures in PBEsol, relaxed in VASP, given its energies by single points in our DFT code, corrected for its size, and set against HSE06's band edges", "program": "VASP 6.6.1 for the supercells' structures, with our DFT code for their energies, our DFT code for the band edges and the permittivity, and pydefect 0.10.1 for the correction", "known_error": "This sort of defect wasn't checked systematically, but donors' levels deeper than 0.1 eV were 0.4 eV from measured ones on average, and anion vacancies' 0.6 eV; formation energies were 0.5 eV off for Schottky and Frenkel pairs, nearly all in halides, and a like calculation of neutral oxygen vacancies was 0.8 eV off. All those tests but the oxygen vacancies' had VASP's energies for the supercells, and not our DFT code's. The cells weren't relaxed again in our DFT code, which would usually change the energies only slightly."}, "notes": ["Charges from +2 to 0 were calculated, in a supercell of 64 atoms whose images lie 10.3 Å apart. There, at one mean-value k-point, away from Γ, VASP relaxed six defect structures with PBEsol, and then, with r²SCAN, the best at each charge that the defect held. A relaxation stops, often at its first step in the second functional, once it is predicted to gain under 4 meV more in the first or 8 meV in the second, and that gain is counted. One that runs out of steps may have up to 50 meV left. The size correction (after Kumagai and Oba) uses a static permittivity of 9.7 to 10.6 by axis.", "Only its likeliest places were calculated, so a lower one may have been missed. Only the nearest neighbours are listed, so longer bonds may be left out.", "The remaining notes are on the crystal's structure and ground state.", "The gap of an oxide of Zn, Cd, In or tetravalent Sn in r²SCAN is often half the real one."], "caution": "Some of these results are doubtful; see the notes after them.", "values": {"host_band_gap_eV": 1.99, "stable_charges": [2, 1, 0], "further_charges_may_be_stable": true, "transition_levels": [{"charges": "+2/+1", "above_valence_band_eV": 1.89, "below_conduction_band_eV": 0.09, "kind": "shallow donor"}, {"charges": "+1/0", "above_valence_band_eV": 1.96, "below_conduction_band_eV": 0.02, "kind": "shallow donor"}], "formation_energy_with_fermi_level_at_valence_band_top_eV": {"+2": -1.33, "+1": 0.57, "0": 2.53}, "formation_energy_with_fermi_level_in_mid_gap_eV": 0.66, "growth_for_these_energies": {"favours_the_defect": "most", "chemical_potentials_from_elements_at_0_K_eV": {"Cd": 0.0}, "in_equilibrium_with": ["the phases into which the crystal would decompose, in its place", "elemental Cd"]}, "opposite_growth": {"chemical_potentials_from_elements_at_0_K_eV": {"Cd": -1.41}, "in_equilibrium_with": ["the phases into which the crystal would decompose, in its place", "O₂ gas at 1000 K and 1 bar", "solid CdO from the Materials Project"], "adds_to_formation_energy_eV": 1.41}}, "structure": {"cell": {"a": 6.657, "b": 5.757, "c": 5.338}, "sites": [["Cd", "2a", 0, 0.1637, 0], ["Zn", "2a", 0, 0.8226, 0.4986], ["Zn", "4b", 0.2486, 0.3361, 0.5005], ["O", "2a", 0, 0.1585, 0.583], ["O", "2a", 0, 0.8025, 0.129], ["O", "4b", 0.2325, 0.6545, 0.6319]], "relaxed_in": "r²SCAN", "starting_structure": "a calculated one from the Alexandria database"}, "ground_state": {"method": "r²SCAN", "program": "our DFT code", "energy_above_hull_meV_per_atom": 25, "magnetic_order": "none"}, "notes_on_the_results": {"notes": ["Aligned by the mean electrostatic potential, HSE06's valence-band top lies 0.86 eV below r²SCAN's, and its conduction-band bottom 0.34 eV above r²SCAN's, whose gap is 0.78 eV with the supercell's settings. Unless it is said below, a deep level stays put while those edges move, so its depth changes by that edge's shift.", "The formation energies and levels are from single points in our DFT code with r²SCAN, at the same k-point, on the structures that VASP relaxed: the perfect cell's and the defect's at a charge of +2. The elements' energies are our DFT code's too, as the chemical potentials are. The structures, the spins, the orbitals that decide which states count and the band masses are VASP's. So are r²SCAN's own gap and band edges above.", "The level (+2/+1) is shallow: no deeper state of its electron was found by a search that began in PBEsol, and a hydrogen-like model with a calculated band mass of 0.17 free-electron masses binds it by roughly 0.091 eV. The level (+1/0) is shallow: no deeper state of its electron was found by a search that began in PBEsol, and a hydrogen-like model with a calculated band mass of 0.17 free-electron masses binds it by roughly 0.023 eV.", "At a charge of +2, it has 5 O at 2.11 to 2.50 Å, and one Zn atom has moved 1.2 Å away from it.", "These energies put the crystal 25 meV per atom above its competing phases of other formulas, which is within the functional's error, so it is taken as level with them, which narrows the chemical potentials' range or fixes them.", "No run was made at a negative charge, since the search stops where PBEsol shows no level of the defect's own for more electrons, so such a state isn't ruled out.", "O₂ is taken as no richer than at 1000 K and 1 bar, and all else is at 0 K. With the Fermi level less than 0.66 eV above the valence-band top its energy is below zero, so it would form until it had pushed the Fermi level back.", "The remaining notes are on the crystal's structure and ground state.", "Learned potentials relaxed some other structures of this formula and put them higher, and DFT didn't calculate them, so one may still be lower."]}, "run_times": {"this_property": ["Our DFT code, r²SCAN single point (16 atoms, 48 k-points): 13 s on 4 vCPUs (Intel Xeon).", "Our DFT code, HSE06 single point (16 atoms, 90 k-points): 2.0 min on 16 vCPUs (Intel Xeon).", "Our DFT code, r²SCAN single point with band energies (16 atoms, 108 k-points, bands at 4 k-points): 26 s on 4 vCPUs (Intel Xeon).", "Our DFT code, r²SCAN DFPT Γ-point phonons, permittivity and Born charges with their ground state (16 atoms, 200 k-points, 990-point k-mesh for the density and further k-points of its own for the field's response): 4.9 min on 16 vCPUs (AMD EPYC).", "pydefect, finite-size charge corrections, 5 runs: 1 to 3 s each on 4 vCPUs (AMD EPYC), summing to 9 s.", "Our DFT code, r²SCAN single point, 2 runs (1 k-point): 24 s (65 atoms, charged cell) and 24 s (64 atoms) on 4 vCPUs (Intel Xeon).", "Its runs, timed or not, include those on the perfect crystal, and any on an element, but not those behind its hull of competing phases."]}}